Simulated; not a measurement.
{"formula": "BaCo2As2", "space_group": "I4/mmm", "property": "surface energy and work function", "of": {"face": "(1 0 3)", "termination": "Co, with As at 0.61 Å beneath it as cut"}, "method": {"name": "r²SCAN on a slab", "program": "dft", "known_error": "In our r²SCAN tests on four faces of Fe and Ni, work functions were 0.25 to 1.0 eV too low, and Fe's mean surface energy matched measurement; other magnets' are untested."}, "notes": ["The slab was started in the crystal's magnetic order, and no other was tried at the face.", "The surface stress is rough: in our test on one face of a metal, it went from 0.8 to 1.9 N/m with the mesh and the thickness.", "The moments are sizes, for each element's outermost atoms, however deep those lie. Each is within a sphere whose radius is about 0.4 of its atom's shortest bond, so a change in that bond at the face changes the value by that alone.", "The cut breaks 11.7 Ba–As (3.37 to 3.44 Å), 5.8 Co–As (2.32 Å) and 5.8 Co–Co (2.76 to 2.84 Å) bonds per nm², for the two new faces together.", "The slab is bare and stoichiometric. A learned potential (PET-OMat) chose its cut and starting positions, from which r²SCAN relaxed it. A reconstruction may have been missed, and no other thickness was tried.", "The remaining notes are on the crystal's structure and ground state.", "r²SCAN can give a metal moments that are too large, or that the real one lacks, and can choose the wrong order."], "caution": "Some of these results are doubtful; see the notes after them.", "values": {"surface_energy_J_per_m2": 0.7, "work_function_eV": 3.42, "tensile_surface_stress_averaged_over_directions_N_per_m": -0.4, "outer_atoms_move_out_from_slab_middle_A": {"Co": -0.34}, "moment_within_spheres_of_topmost_atoms_μB": {"Co": 1.7}, "their_moment_within_spheres_in_the_crystal_μB": {"Co": 1.12}}, "structure": {"cell": {"a": 3.955, "c": 12.639}, "sites": [["Ba", "2a", 0, 0, 0], ["Co", "4d", 0, 0.5, 0.25], ["As", "4e", 0, 0, 0.3467]], "relaxed_in": "r²SCAN", "starting_structure": "a calculated one from the Materials Project", "slab": {"atoms": 40, "thickness_A": 11.5, "surface_cell": {"a": 7.91, "b": 8.93, "gamma": 76.1}}}, "ground_state": {"method": "r²SCAN", "program": "dft", "energy_above_hull_meV_per_atom": 0, "magnetic_order": "antiferromagnetic"}, "notes_on_the_results": {"notes": ["Those differ slightly, which adds to the error of any difference between the runs, and can by itself fail a check.", "The remaining notes are on the crystal's structure and ground state.", "In its magnetic order, a distortion strains the crystal by up to 1.5%, which is averaged out in the structure that is given."]}, "run_times": {"this_property": ["The learned potential PET-OMat, first guess at the structure, which DFT may not use (10 atoms): 8 s on 4 vCPUs (AMD EPYC).", "The learned potential PET-OMat, screening and relaxations of candidate slabs, 3 runs (at most 96 atoms): from 57 s (1 face) to 6.0 min (12 faces) on 16 vCPUs (AMD EPYC), summing to 8.2 min.", "r²SCAN relaxation in a fixed cell, 4 runs (spin-polarised, cell with vacuum): from 73 s (20 atoms, 49 k-points, 4 steps) to 5.2 min (40 atoms, 25 k-points, 10 steps) on 16 vCPUs (AMD EPYC), summing to 13 min.", "r²SCAN single point (20 atoms, 100 k-points, spin-polarised, cell with vacuum): 7.1 min on 16 vCPUs (AMD EPYC).", "r²SCAN single point, 6 runs (spin-polarised): from 56 s (10 atoms, 1,100 k-points) to 3.9 min (30 atoms, 56 k-points, cell with vacuum) on 16 vCPUs (AMD EPYC), summing to 14 min.", "Together these used 11 vCPU-hours.", "These runs were for 4 cuts of its faces together."]}}